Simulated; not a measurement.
{"formula": "Y3Al5O12", "space_group": "Ia-3d", "property": "a dopant's or impurity's charge states, levels and formation energy", "of": {"defect": "Ge on Y's site"}, "series": ["Guests on Y's site in Y3Al5O12 (Ia-3d)", "Ge on Y's site in different crystals"], "results": {"r²SCAN": {"method": {"name": "r²SCAN supercell at one k-point, searched from several starting structures in PBEsol, corrected for its size, and set against HSE06's band edges, with the energies of the states that are stable or nearly so from a larger supercell of 160 atoms", "program": "VASP 6.6.1 for the supercells and the alignment of the band edges, and our DFT code for the host's permittivities, gap in HSE06 and competing phases, with our own scripts for the search, the relaxations and the size correction", "known_error": "As it's run here, 16 levels of single donors were 0.12 eV from measured ones on average, or 39% of their mean depth. It gave no value for 4 more, which may be the harder ones. The tests of the method as it's run here weren't blind: the calculation, and our rules for which values count, were refined after results on those cases had been seen, though nothing was fitted to them. With earlier builds and no larger supercell, a blind test missed our pass mark on 20 donors, whose depths were 0.15 eV from measured ones on average (75% of the mean depth). Formation energies were checked only for 8 interstitial 3d metals in Si, and were 0.43 eV (16%) from measured ones on average, and mostly too low.", "formation_energies": "They are VASP's, all lowered by 0.04 eV, which is our DFT code's difference from it on single points at a charge of +1, each with its own elements. That is because VASP's PAW files here are lighter."}, "values": {"host_band_gap_in_HSE06_eV": 6.25, "stable_charges": [1, -1], "further_charges_may_be_stable": true, "transition_levels": [{"charges": "+1/-1", "above_valence_band_eV": 3.23, "below_conduction_band_eV": 3.02}], "formation_energy_with_fermi_level_at_valence_band_top_eV": {"+1": -0.49, "0": 2.77, "-1": 5.97}, "formation_energy_with_fermi_level_in_mid_gap_eV": 2.63, "growth_for_these_energies": {"favours_the_defect": "most", "chemical_potentials_from_elements_at_0_K_eV": {"Ge": 0.0, "Y": -5.75}, "in_equilibrium_with": ["elemental Ge", "solid YAlGeO₅ from the Materials Project", "solid Al₂O₃ from the Materials Project"]}, "capture_of_a_carrier": {"charge_before": -1, "captures": "hole", "zero_phonon_line_eV": 3.2, "relaxation_energy_eV": 1.33, "mean_phonon_energy_meV": null, "huang_rhys_factor": null, "classical_barrier_to_nonradiative_capture_eV": null, "emission_peak_if_radiative_eV": 1.87, "emission_width_at_300_K_eV": null}}, "bader_charges": {"method": "Bader's partition of r²SCAN's density in our DFT code, on VASP's structures and spins, in units of e. They are usually much smaller than formal charges.", "by_the_cell's_charge": {"+1": {"guest": 2.4, "atom_that_it_replaces": 2.25, "nearest_neighbours": [{"element": "O", "count": 6, "mean_charge": -1.53, "in_the_perfect_crystal": -1.64}]}, "−1": {"guest": 1.32, "atom_that_it_replaces": 2.25, "nearest_neighbours": [{"element": "O", "count": 8, "mean_charge": -1.62, "in_the_perfect_crystal": -1.64}]}}}, "second_code": {"method": "Our DFT code repeated the stable states in r²SCAN as single points on VASP's structures and spins, with its own PAW files and its own energies of the elements. It then searched each for a lower electronic state, with the spin free and the atoms held. The structures, the band edges, any change in a larger supercell and any hydrogen-like estimate are taken from the first calculation, so those aren't checked.", "levels_above_valence_band": {"(+1/−1)": {"VASP_eV": 3.23, "dft_eV": 3.28, "difference_as_percent_of_the_gap": 0.7}}, "formation_energy_from_the_elements_in_mid_gap": {"VASP_eV": 8.41, "dft_eV": 8.38, "difference_as_percent": -0.4}, "search_by_charge": {"+1": "It found no state more than 0.05 eV lower.", "−1": "It found no state more than 0.05 eV lower."}}, "g0w0": {"method": "Our DFT code ran G₀W₀ from r²SCAN, without spin–orbit coupling, on the host's own cell, with a k-mesh of 2×2×2, and on the defect's closed shells, with the supercell's 80 sites and one k-point. A closed shell's quasiparticle gives the level with the atoms held, and our own code corrects that for the cell's size, taking its charge as a point. VASP's energy of the relaxation that follows is added where an electron leaves, and subtracted where one arrives. A level that takes several electrons at once is the mean of its steps. These levels weren't converged in the cell's size or checked against measurements, and a d or f level can depend strongly on the functional from which G₀W₀ starts.", "host's_gap_eV": 7.38, "levels": {"(+1/−1)": {"r²SCAN's_level_as_percent_of_HSE06's_gap": 52, "G₀W₀'s_level_above_its_valence_band_eV": 3.67, "as_percent_of_its_gap": 50, "steps": [{"from_charge": 1, "to_charge": 0, "G₀W₀'s_level_with_the_atoms_held_eV": 5.67, "r²SCAN's_relaxation_energy_eV": 1.85, "change_in_a_larger_supercell_eV": 0.02}, {"from_charge": -1, "to_charge": 0, "G₀W₀'s_level_with_the_atoms_held_eV": 2.17, "r²SCAN's_relaxation_energy_eV": 1.33, "change_in_a_larger_supercell_eV": -0.01}]}}}}, "HSE06": {"method": {"name": "HSE06 supercell at one k-point, with the atoms relaxed from where r²SCAN left them after a search in PBEsol, and corrected for its size, with r²SCAN's changes of energy in a larger supercell of 160 atoms", "program": "Our DFT code, after the semilocal runs in VASP 6.6.1, with our own scripts for the search, the relaxations and the size correction", "known_error": "As it's run here, 19 levels of single donors were 0.10 eV from measured ones on average, or 32% of their mean depth. It gave no value for 1 more, which may be the harder ones. The tests of the method as it's run here weren't blind: the calculation, and our rules for which values count, were refined after results on those cases had been seen, though nothing was fitted to them. With an earlier build of VASP, no larger supercell and the atoms held, a blind test missed our pass mark on 20 donors, whose depths were 0.13 eV from measured ones on average (59% of the mean depth)."}, "values": {"host_band_gap_eV": 6.28, "stable_charges": [1, -1], "transition_levels": [{"charges": "+1/-1", "above_valence_band_eV": 3.24, "below_conduction_band_eV": 3.05}]}}, "DD-RSH-CAM": {"method": {"name": "DD-RSH-CAM supercell at one k-point, with the atoms relaxed from where r²SCAN left them after a search in PBEsol, and corrected for its size, with r²SCAN's changes of energy in a larger supercell of 160 atoms", "program": "Our DFT code, after the semilocal runs in VASP 6.6.1, with our own scripts for the search, the relaxations and the size correction", "known_error": "As it's run here, 20 levels of single donors were 0.15 eV from measured ones on average, or 50% of their mean depth, and mostly too deep. The tests of the method as it's run here weren't blind: the calculation, and our rules for which values count, were refined after results on those cases had been seen, though nothing was fitted to them. With an earlier build of VASP, no larger supercell and the atoms held, a blind test missed our pass mark on 17 donors, whose depths were 0.19 eV from measured ones on average (79% of the mean depth)."}, "values": {"host_band_gap_eV": 8.08, "stable_charges": [1, -1], "further_charges_may_be_stable": true, "transition_levels": [{"charges": "+1/-1", "above_valence_band_eV": 4.56, "below_conduction_band_eV": 3.51}]}}}, "formation_energy_from_the_elements_in_mid_gap": {"about": "The guest comes from its element at 0 K, and any atom that it replaces returns to its own, so no compound limits their chemical potentials. The Fermi level is in the middle of HSE06's gap, and each method has its own lowest charge there. The elements have r²SCAN's structures and magnetic orders in each method, but for weak moments and moves worth under 0.05 eV, and any change that r²SCAN found in a larger supercell is added in each. Unless it's noted otherwise, the r²SCAN and rev-vdW-DF2 values are VASP's, shifted by our DFT code's difference from it on single points in r²SCAN. The HSE06 value comes from the same code and supercells as its levels, with no dispersion forces. The rev-vdW-DF2 value comes from single points in VASP on r²SCAN's structures and spins, at each charge within 0.5 eV of the lowest in r²SCAN. HSE06's and rev-vdW-DF2's formation energies haven't been checked against measurements. The charge in mid-gap is +1 in r²SCAN, +1 in HSE06, −1 in rev-vdW-DF2. HSE06's value rests on elemental Y, and a hybrid is poorly suited to a metal with partly filled d bands.", "r²SCAN": {"program": "VASP, shifted towards our DFT code", "charge": 1, "energy_eV": 8.38}, "HSE06": {"program": "our DFT code", "charge": 1, "energy_eV": 8.31, "by_charge_with_fermi_level_at_valence_band_top_eV": {"+1": 5.17, "−1": 11.65}}, "rev-vdW-DF2": {"program": "VASP, shifted towards our DFT code", "charge": -1, "energy_eV": 7.61}, "agreement": {"on_the_sign": "they agree", "spread_eV": 0.77, "spread_as_percent_of_the_mean_size": 10}}, "explaining_quantities": {"about": "These are for the first supercell, and the charges that came out stable, except those whose energy is only an estimate. Each functional relaxes from the last one's structure, and stops once it's predicted to gain under 8 meV more (16 in r²SCAN, after its first step), so distances may be a few hundredths of an Å off its own minimum, or still the last one's. One k-point can split bonds that should be equal, by as much as 6% for a soft centre in a narrow gap, and so a splitting of that size doesn't show a real distortion. A guest's move off its site may be false too. Orbitals are Kohn–Sham ones at the supercell's one k-point, which misses the band edges, and count from that functional's own valence-band top with no correction for the cell's charge, so they aren't transition levels. The nearest atoms needn't all be bonded.", "host_band_edges_on_r²SCAN's_structure_with_the_mean_potentials_aligned": {"r²SCAN": {"valence_band_top_eV": 0.0, "conduction_band_bottom_eV": 5.12}, "HSE06": {"valence_band_top_eV": -0.83, "conduction_band_bottom_eV": 5.42}}, "host_static_permittivity_in_r²SCAN_principal_values": [11.2, 11.2, 11.2], "r²SCAN": {"moments_and_shares": "within VASP's atomic spheres", "nearest_atoms_of_the_replaced_atom_Å": {"O": [2.31, 2.31, 2.31, 2.31, 2.44, 2.44, 2.44, 2.44]}, "by_charge": {"+1": {"nearest_atoms_Å": {"O": [1.96, 1.96, 1.97, 1.97, 2.11, 2.12], "Al": [2.93, 2.93]}, "guest_off_its_site_Å": 0.56, "largest_move_of_a_host_atom_Å": 0.39, "the_cell's_moment_μB": 0, "highest_filled_orbital": {"eV": 0.21, "percent_on_the_guest": 0}, "lowest_empty_orbital": {"eV": 3.65}}, "-1": {"no_atom_moved_in_this_functional": true, "nearest_atoms_Å": {"O": [2.35, 2.36, 2.38, 2.4, 2.52, 2.53, 2.54, 2.54]}, "guest_off_its_site_Å": 0.02, "largest_move_of_a_host_atom_Å": 0.1, "the_cell's_moment_μB": 0, "highest_filled_orbital": {"eV": 1.58, "percent_on_the_guest": 33}, "lowest_empty_orbital": {"eV": 5.4, "percent_on_the_guest": 0}}}}, "HSE06": {"moments_and_shares": "Hirshfeld's and Voronoi's, in our DFT code", "nearest_atoms_of_the_replaced_atom_Å": {"O": [2.3, 2.3, 2.31, 2.31, 2.44, 2.44, 2.44, 2.44]}, "by_charge": {"+1": {"nearest_atoms_Å": {"O": [1.94, 1.95, 1.95, 1.95, 2.1, 2.11], "Al": [2.93, 2.94]}, "guest_off_its_site_Å": 0.58, "largest_move_of_a_host_atom_Å": 0.4, "the_cell's_moment_μB": 0, "highest_filled_orbital": {"eV": 0.18, "percent_on_the_guest": 0}, "lowest_empty_orbital": {"eV": 5.07, "percent_on_the_guest": 36}}, "-1": {"no_atom_moved_in_this_functional": true, "nearest_atoms_Å": {"O": [2.34, 2.35, 2.38, 2.4, 2.52, 2.53, 2.54, 2.54]}, "guest_off_its_site_Å": 0.02, "largest_move_of_a_host_atom_Å": 0.1, "the_cell's_moment_μB": 0, "highest_filled_orbital": {"eV": 1.87, "percent_on_the_guest": 30}, "lowest_empty_orbital": {"eV": 6.59, "percent_on_the_guest": 0}}}}, "DD-RSH-CAM": {"moments_and_shares": "Hirshfeld's and Voronoi's, in our DFT code", "nearest_atoms_of_the_replaced_atom_Å": {"O": [2.3, 2.3, 2.3, 2.3, 2.46, 2.46, 2.46, 2.46]}, "by_charge": {"+1": {"nearest_atoms_Å": {"O": [1.92, 1.92, 1.93, 1.93, 2.11, 2.12], "Al": [2.93, 2.93]}, "guest_off_its_site_Å": 0.64, "largest_move_of_a_host_atom_Å": 0.42, "the_cell's_moment_μB": 0, "highest_filled_orbital": {"eV": 0.18, "percent_on_the_guest": 0}, "lowest_empty_orbital": {"eV": 7.19, "percent_on_the_guest": 35}}, "-1": {"nearest_atoms_Å": {"O": [2.32, 2.34, 2.37, 2.39, 2.54, 2.56, 2.57, 2.57]}, "guest_off_its_site_Å": 0.02, "largest_move_of_a_host_atom_Å": 0.11, "the_cell's_moment_μB": 0, "highest_filled_orbital": {"eV": 2.25, "percent_on_the_guest": 34}, "lowest_empty_orbital": {"eV": 8.41, "percent_on_the_guest": 1}}}}}, "structure": {"host": {"relaxed_in": "r²SCAN", "relaxed_by": "our DFT code", "cell": {"a": 12.01}, "sites": [["Y", "24c", 0.125, 0, 0.25], ["Al", "16a", 0, 0, 0], ["Al", "24d", 0.375, 0, 0.25], ["O", "96h", 0.0307, 0.0504, 0.649]], "starting_structure": "a measured one from the Crystallography Open Database"}, "defect_in_r²SCAN": {"supercell_vectors_Å": [[6.005, 6.005, -6.005], [6.005, 6.005, 6.005], [6.005, -6.005, -6.005]], "the_16_nearest_atoms_from_the_guest_by_charge_Å": {"+1": [["O", 0.3, 0.09, 1.93], ["O", -0.3, 1.94, 0.08], ["O", 1.59, 0.76, -0.89], ["O", -1.59, -0.88, 0.76], ["O", 1.51, -1.46, 0.19], ["O", -1.52, 0.19, -1.47], ["Al", 2.87, -0.42, -0.39], ["Al", -2.88, -0.39, -0.42], ["Al", 1.5, 2.65, -0.38], ["Al", -1.51, -0.37, 2.65], ["O", -0.32, -3.0, -0.78], ["O", 0.32, -0.78, -3.0], ["Al", 1.55, 1.16, 2.63], ["Al", -1.56, 2.63, 1.15], ["O", 2.12, 2.27, 1.39], ["O", -2.13, 1.4, 2.27]], "-1": [["O", 1.89, -1.24, 0.63], ["O", 1.89, 1.25, -0.65], ["O", -1.93, -0.64, 1.24], ["O", -1.94, 0.65, -1.27], ["O", 0.26, 0.38, 2.47], ["O", -0.29, -2.49, -0.39], ["O", -0.29, 2.5, 0.37], ["O", 0.26, -0.37, -2.5], ["Al", 2.96, 0.01, -0.01], ["Al", -2.98, 0.0, -0.01], ["Al", 1.48, -2.99, -0.01], ["Al", -1.51, 0.0, 2.98], ["Al", 1.48, 3.0, -0.01], ["Al", -1.51, 0.01, -3.0], ["Y", 1.47, -1.49, 2.97], ["Y", -1.51, -2.97, 1.48]]}}}, "notes": {"on all the methods": ["Charges from +1 to −1 were calculated, in a supercell of 80 atoms whose images lie 10.4 Å apart. There, at one mean-value k-point, away from Γ, VASP relaxed 36 defect structures with PBEsol, and then, with r²SCAN, the best at each charge that the defect held. A relaxation stops, often at its first step in the second functional, once it is predicted to gain under 4 meV more in the first or 8 meV in the second (16 after its first step), and that gain is counted. One that runs out of steps may have up to 50 meV left. The size correction (after Kumagai and Oba) uses a static permittivity of 11.2. Of the structures in PBEsol, 20 began from random distortions, at charges of +1, 0 and −1. Where PBEsol left other forms near the best there, the lowest few were relaxed in r²SCAN too. Last, three in PBEsol began from the best structure of a nearby charge. That stage found no clearly lower state that is counted. Since the first supercell's size can decide between close structures, one more of them, at a charge of −1, was relaxed in r²SCAN in a larger one too. No clearly lower state came of that.", "Only the nearest neighbours are listed, so longer bonds may be left out.", "Every value leaves out spin–orbit coupling, which in r²SCAN hardly changes the host's gap.", "The host was relaxed with its symmetry kept. On a coarser k-mesh that both codes took, VASP's gap with the supercell's PAW files differs from our DFT code's in HSE06 by +0.012 eV (+0.2%).", "DD-RSH-CAM's share of exact exchange comes from the electronic permittivity in r²SCAN, and wasn't made self-consistent. Fitted to the screening in the random-phase approximation on r²SCAN's bands, its inverse range is 1.45 Å⁻¹.", "The search can still miss a lower structure. In 91 settled defects of a random sample, twelve further random starting structures at each charge that they held lowered the least energy at some Fermi level by over 0.1 eV in 11, in r²SCAN's first supercell. The median of those falls was 0.4 eV (17% of the gap), and the largest 1.9 eV. Counting unstable charges too, 27 of 424 states fell by over 0.1 eV. This record's values include no such further random structures.", "To scale any error here, 0.1 eV is 1.6% of this crystal's gap in HSE06. The tests and other runs of ours that the methods' notes cite mostly used earlier builds of the programs."], "on r²SCAN": ["Aligned by the mean electrostatic potential, HSE06's valence-band top lies 0.83 eV below r²SCAN's, and its conduction-band bottom 0.31 eV above r²SCAN's, whose gap is 5.12 eV with the supercell's settings. Unless it is said below, a deep level stays put while those edges move, so its depth changes by that edge's shift.", "With r²SCAN, VASP also relaxed the states that are stable or nearly so in a larger supercell, of 160 atoms whose images lie 12.0 Å apart, and corrected them likewise. That changed their energies by −0.03 eV at +1, −0.01 eV at 0 and −0.02 eV at −1. The results include those changes, while the structures and the relaxation that follows a capture are the first cell's. Any other charge takes the change of the nearest one that was repeated. Counting from the valence-band top, the first cell alone gave (+1/−1) at 3.23 eV.", "The level (+1/−1) takes more than one electron at once, but there the charge 0 lies 0.04 eV higher, so near that a negative U isn't shown.", "At a charge of +1, it has 6 O at 1.96 to 2.12 Å, where Y had 8 O at 2.31 to 2.44 Å (of which 2 O are now 3.12 Å away), and lies 0.6 Å off the site. At a charge of −1, it has 8 O at 2.35 to 2.54 Å, where Y had 8 O at 2.31 to 2.44 Å.", "At a charge of −1 the defect can capture a hole from the valence-band top, which frees 3.20 eV. The atoms then move, by 4.6 amu^½ Å in mass-weighted distance, and give 1.33 eV to phonons, so the emission peaks at 1.87 eV. Of that relaxation, 0.40 eV is the correction for the cell's size, mostly for the ions' polarisation beyond it. The motion and its forces are only those within the cell. Any error in HSE06's gap passes into these energies. So this capture's relaxation probably includes a step from one well to another, which one pair of parabolas doesn't describe, and no phonon energy, Huang–Rhys factor, barrier or width is given. This capture is at the level (0/−1), 3.20 eV above the valence-band top and 3.06 eV below the conduction-band bottom. That isn't among the levels above, since the state at a charge of 0 misses being stable by 0.04 eV where it comes nearest. In that state, with one unpaired electron and 42% of the atoms' spin on one Ge, it has 6 O at 2.02 to 2.41 Å, where Y had 8 O at 2.31 to 2.44 Å (of which 2 O are now 3.01 Å away), and lies 0.5 Å off the site. The hole is taken from its band's edge, though by this method it first traps itself in this crystal, by 0.66 eV, which would lower the zero-phonon line by as much. In our tests of an earlier version of this method in GaN, emission peaks were 0.15 to 0.9 eV too low, or 4 to 26% of its gap.", "O₂ is taken as no richer than at 1000 K and 1 bar, and all else is at 0 K. With the Fermi level less than 0.49 eV above the valence-band top, or less than 0.28 eV below the conduction-band bottom, its energy is below zero, so it would form until it had pushed the Fermi level back.", "HSE06 often makes so wide a gap too narrow, by a few tenths of an eV or, in the widest, by over 2 eV, so levels may lie further from one edge or both than is given, and one just inside the true gap may be missed. The edges' error also passes into the formation energies of charged states, and of those with a shallow or localised carrier.", "The chemical potentials rest on energies at 0 K in r²SCAN, by our DFT code, of the elements, the host and any competing phases, each relaxed within its symmetry and searched for lower magnetic states in small cells. Those phases were picked from lists of known and predicted crystals by earlier calculations and learned potentials' estimates, so one may have been missed. Unmeasured cells that seem to be only the host with a little of the guest weren't counted."], "on HSE06": ["Our DFT code then relaxed the perfect cell and three of the defect's structures in HSE06, on the same lattice. The perfect cell's atoms moved by up to 0.01 Å, which gained 0.02 eV, and the defect's structures were given the same moves beforehand. The valence-band top and the gap of 6.28 eV are HSE06's by our DFT code for the crystal's own cell, whose atoms were relaxed likewise, but on a k-mesh and with its symmetry kept. That widened the gap by 0.03 eV.", "At each structure's end our DFT code searched for a lower electronic state, with the net spin free. The atoms were held in that search, so it can miss a state that is lower only once they have moved. For the states that count it found none more than 0.03 eV lower.", "With r²SCAN, VASP also relaxed the states that are stable or nearly so in a larger supercell, of 160 atoms whose images lie 12.0 Å apart, and corrected them likewise. That changed their energies by −0.03 eV at +1, −0.01 eV at 0 and −0.02 eV at −1. HSE06 wasn't run in that cell, and its energies at those charges are given the same changes. Any other charge takes the change of the nearest one that was repeated.", "As the Fermi level rises through the gap, the defect's charge goes from +1 to −1. (+1/−1) lies 3.24 eV above the valence-band top and 3.05 eV below the conduction-band bottom. It takes more than one electron at once (negative U), and there the charge 0 lies 0.11 eV higher.", "Counting from the valence-band top, the study from r²SCAN's energies, in HSE06's gap of 6.25 eV on r²SCAN's structure, has (+1/−1) at 3.23 eV.", "At a charge of +1, it has 6 O at 1.94 to 2.11 Å, where Y had 8 O at 2.30 to 2.44 Å (of which 2 O are now 3.15 Å away), and lies 0.6 Å off the site. At a charge of −1, it has 8 O at 2.34 to 2.54 Å, where Y had 8 O at 2.30 to 2.44 Å.", "The defect's own relaxation in HSE06 gained 0.02 eV at +1, 0.03 eV at 0 and 0.00 eV at −1.", "The following capture's numbers are only for information, and aren't settled, since one of its two states isn't counted as stable. At a charge of 0 the defect can capture an electron from the conduction-band bottom, which frees 3.16 eV. The atoms then move, by 4.9 amu^½ Å in mass-weighted distance, and give 1.57 eV to phonons, so the emission peaks at 1.59 eV. Of that relaxation, 0.43 eV is the correction for the cell's size, mostly for the ions' polarisation beyond it. The motion and its forces are only those within the cell. By the forces that set off that motion, the phonons' mean energy is 65 meV, and so the Huang–Rhys factor is 24. That makes the band 0.75 eV wide at half its height in the cold, and 0.81 eV at 300 K. The two states' parabolas cross 0.40 eV up, which is the classical barrier to capture without light. Any error in HSE06's gap passes into these energies. This capture is at the level (0/−1), 3.13 eV above the valence-band top and 3.16 eV below the conduction-band bottom. That isn't among the levels above, since the state at a charge of 0 misses being stable by 0.11 eV where it comes nearest. In that state, with one unpaired electron and 41% of the atoms' spin on one Ge, it has 6 O at 1.99 to 2.43 Å, where Y had 8 O at 2.30 to 2.44 Å (of which 2 O are now 3.06 Å away), and lies 0.5 Å off the site.", "HSE06 often makes so wide a gap too narrow, by a few tenths of an eV or, in the widest, by over 2 eV, so levels may lie further from one edge or both than is given, and one just inside the true gap may be missed."], "on DD-RSH-CAM": ["Our DFT code then relaxed the perfect cell and three of the defect's structures in DD-RSH-CAM, on the same lattice. The perfect cell's atoms moved by up to 0.02 Å, which gained 0.08 eV, and the defect's structures were given the same moves beforehand. The valence-band top and the gap of 8.08 eV are DD-RSH-CAM's by our DFT code for the crystal's own cell, whose atoms were relaxed likewise, but on a k-mesh and with its symmetry kept. That widened the gap by 0.01 eV. DD-RSH-CAM's share of exact exchange falls from 100% at short range to 29% at long range, which is the inverse of the crystal's electronic permittivity, and is half way between at 0.3 Å.", "At each structure's end our DFT code searched for a lower electronic state, with the net spin free. The atoms were held in that search, so it can miss a state that is lower only once they have moved. For the states that count it found none more than 0.03 eV lower.", "With r²SCAN, VASP also relaxed the states that are stable or nearly so in a larger supercell, of 160 atoms whose images lie 12.0 Å apart, and corrected them likewise. That changed their energies by −0.03 eV at +1, −0.01 eV at 0 and −0.02 eV at −1. DD-RSH-CAM wasn't run in that cell, and its energies at those charges are given the same changes. Any other charge takes the change of the nearest one that was repeated.", "As the Fermi level rises through the gap, the defect's charge goes from +1 to −1. (+1/−1) lies 4.56 eV above the valence-band top and 3.51 eV below the conduction-band bottom. It takes more than one electron at once, but there the charge 0 lies 0.00 eV higher, so near that a negative U isn't shown.", "Counting from the valence-band top, the study from r²SCAN's energies, in HSE06's gap of 6.3 eV, has (+1/−1) at 3.23 eV. That puts (+1/−1) 3.02 eV below HSE06's conduction-band bottom.", "At a charge of +1, it has 6 O at 1.92 to 2.12 Å, where Y had 8 O at 2.30 to 2.46 Å (of which 2 O are now 3.24 Å away), and lies 0.6 Å off the site. At a charge of −1, it has 8 O at 2.32 to 2.57 Å, where Y had 8 O at 2.30 to 2.46 Å.", "The defect's own relaxation in DD-RSH-CAM gained 0.08 eV at +1, 0.18 eV at 0 and 0.01 eV at −1.", "The following capture's numbers are only for information, and aren't settled, since one of its two states isn't counted as stable. At a charge of −1 the defect can capture a hole from the valence-band top, which frees 4.56 eV. The atoms then move, by 6.3 amu^½ Å in mass-weighted distance, and give 1.96 eV to phonons, so the emission peaks at 2.60 eV. Of that relaxation, 0.42 eV is the correction for the cell's size, mostly for the ions' polarisation beyond it. The motion and its forces are only those within the cell. By the forces that set off that motion, the phonons' mean energy is 44 meV, and so the Huang–Rhys factor is 44. That makes the band 0.69 eV wide at half its height in the cold, and 0.83 eV at 300 K. The two states' parabolas cross 0.87 eV up, which is the classical barrier to capture without light. Any error in DD-RSH-CAM's gap passes into these energies. This capture is at the level (0/−1), 4.56 eV above the valence-band top and 3.52 eV below the conduction-band bottom. That isn't among the levels above, since the state at a charge of 0 misses being stable by 0.00 eV where it comes nearest. In that state, with one unpaired electron and 46% of the atoms' spin on one Ge, it has 4 O at 1.89 to 2.07 Å, where Y had 8 O at 2.30 to 2.46 Å (of which 4 O are now 2.58 to 3.21 Å away), and lies 0.7 Å off the site.", "In our tests on oxides of Zn, Cd or main-group metals, DD-RSH-CAM's gap was usually wider than the measured one, in nine of them by 0.7 eV on average. So this gap may be too wide, and levels may lie nearer one edge or both than is given."]}, "run_times": ["HSE06 single point, with a search for lower states, in our DFT code, 2 runs (80 atoms): 142 to 205 s each on 8 vCPUs (AMD EPYC, Intel Xeon).", "HSE06 relaxation, with a search for lower states, in our DFT code, 4 runs (80 atoms): 130 to 962 s each on 8 vCPUs (AMD EPYC, Intel Xeon).", "HSE06 band edges of the host in our DFT code (80 atoms): 66 s on 16 vCPUs (AMD EPYC).", "HSE06 relaxation of the host's own cell in our DFT code (80 atoms): 94 s on 8 vCPUs (AMD EPYC).", "HSE06 band edges of the host in our DFT code (80 atoms): 434 s on 8 vCPUs (Intel Xeon).", "DD-RSH-CAM single point, with a search for lower states, in our DFT code, 2 runs (80 atoms): 325 to 551 s each on 8 vCPUs (AMD EPYC, Intel Xeon).", "DD-RSH-CAM relaxation, with a search for lower states, in our DFT code, 4 runs (80 atoms): 237 to 1,992 s each on 8 vCPUs (AMD EPYC, Intel Xeon).", "DD-RSH-CAM band edges of the host in our DFT code (80 atoms): 80 s on 16 vCPUs (AMD EPYC).", "DD-RSH-CAM relaxation of the host's own cell in our DFT code (80 atoms): 570 s on 8 vCPUs (Intel Xeon).", "DD-RSH-CAM band edges of the host in our DFT code (80 atoms): 540 s on 8 vCPUs (Intel Xeon).", "HSE06 single point of a reference in our DFT code, 2 runs (2 atoms): 20 to 32 s each on 8 vCPUs (AMD EPYC).", "r²SCAN single point, with a search for lower states, in our DFT code, 3 runs (80 atoms): 42 to 110 s each on 8 vCPUs (AMD EPYC, Intel Xeon).", "r²SCAN single point of a reference in our DFT code, 2 runs (2 atoms): 4 to 11 s each on 8 vCPUs (AMD EPYC, Intel Xeon).", "G₀W₀ of the host in our DFT code (80 atoms): 156 s on 16 vCPUs (Intel Xeon).", "G₀W₀ of a doped supercell in our DFT code, 2 runs (80 atoms): 142 to 146 s each on 16 vCPUs (Intel Xeon)."]}